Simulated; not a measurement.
{"formula": "InHfSbO6", "space_group": "P-31c", "property": "Mössbauer parameters", "of": {"nucleus": "121Sb"}, "method": {"name": "r²SCAN", "program": "dft", "known_error": "In our tests its isomer shifts missed 16 measured ones by 0.5 mm/s on average, and its quadrupole couplings missed 83 measured ones of various elements, three of them Sb's, by 10% in the median."}, "notes": ["The parameters are for atoms at rest. Velocities are for the γ ray of 37.13 keV. The coupling is eQVzz, for the ground level's tabulated quadrupole moment Q of −543 mb (Stone, IAEA, INDC(NDS)-0833, 2021).", "The isomer shift is against InSb, from the density at the nucleus by a straight line that is fitted to the measured shifts of 16 sites. In our tests that line put InSb itself at +0.47 mm/s, and not at zero. How well it ranks similar crystals hasn't been tested.", "Spin–orbit coupling is left out, which can move the gradients at and beside In, Hf and Sb. In our tests it moved some heavy elements' by next to nothing, and Bi's in Bi₂Se₃ by over half.", "The remaining notes are on the crystal's structure and ground state.", "The gap in r²SCAN is typically 20 to 30% too narrow, by our tests."], "structure": {"cell": {"a": 5.314, "c": 9.111}, "sites": [["In", "2b", 0, 0, 0], ["Hf", "2c", "1/3", "2/3", 0.25], ["Sb", "2d", "2/3", "1/3", 0.25], ["O", "12i", 0.0134, 0.3552, 0.6325]], "relaxed_in": "r²SCAN", "starting_structure": "a calculated one from the Alexandria database"}, "values": {"sites": {"Sb": {"isomer_shift_mm_per_s": 8.25, "quadrupole_coupling_mm_per_s": -1.52, "Vzz_1e21_V_per_m2": 3.46, "asymmetry": 0, "Vzz_axis": "along c"}}}, "ground_state": {"method": "r²SCAN", "program": "dft", "energy_above_hull_meV_per_atom": 107, "magnetic_order": "none"}, "notes_on_the_results": {"notes": ["By Löwdin's projections, Sb's valence shell holds 0.97 s and 1.76 p electrons, of which the p orbital along the axis of Vzz holds 0.58 electrons, and the two across it 0.59 each on average. These counts move charge from anions to cations, so they compare only between sites with like neighbours, and to about 0.03 electron. In our tests an imbalance of under 0.2 electron followed the gradient poorly. In a few test crystals an s electron was worth about −19 mm/s of shift, and a p electron +1."]}, "run_times": {"this_property": ["r²SCAN single point with electric field gradients (18 atoms, 196 k-points): 13 s on 4 vCPUs (AMD EPYC).", "r²SCAN single point (18 atoms, 196 k-points): 21 s on 4 vCPUs (AMD EPYC).", "Together these used 2.3 vCPU-minutes."]}}